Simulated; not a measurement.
{"formula": "CuV2O6", "space_group": "P-1", "property": "barrier to an ion's migration", "of": {"ion": "Cu", "charge": 2, "mechanism": "vacancy", "path": "the easiest"}, "method": {"name": "r²SCAN in a supercell, on paths from nudged elastic bands in the learned potential PET-OMat", "program": "The DFT code, with UPET 0.3.1 and ASE 3.30 for the paths", "known_error": "For doubly charged ions in magnets we have compared only two barriers with measurements, and r²SCAN+U was within the measured range for Co in CoO, and 0.4 eV above it for Ni in NiO, where half of that came from a saddle that ended in a higher electronic state."}, "notes": ["The barrier is the least energy, above the lowest form of one isolated vacancy, at which the hops that were found join into an endless path. The energy to make the vacancy, its binding to other defects, and zero-point motion are left out.", "The supercell has 54 atoms and repeats every 8.6 Å, with the crystal's lattice held. The vacancy is made by removing Cu²⁺, against a uniform background charge, so no polaron goes with it.", "The potential's own values come from structures that the learned potential PET-OMat relaxed and DFT didn't. The potential was trained on PBE, and has no notion of charge.", "Within one search, any second potential only recalculates the energies, with no atom moved, and its figures aren't given here.", "The search follows a limited number of forms and hops, and can miss a lower path.", "Fixed settings of the search for hops, unless a run says otherwise: BFGS relaxes the defect's forms to 0.015 eV/Å or for 150 steps, whichever comes first. A band starts with 5 to 9 images between its ends, and has springs of 1 eV/Å² and the improved tangent. FIRE moves it to 0.3 eV/Å or for 25 steps, and then, with its top image climbing and looser limits for the others, to 0.04 eV/Å or for 80 steps. A band that passes a resting place is split there. A top image that hasn't settled is then moved on its own, by BFGS. A hop is given up if its ends relax to other places, if over 0.12 eV/Å is left on its top image, or if an atom jumps over 2.2 Å between images. In a larger cell BFGS relaxes each form and saddle to 0.01 eV/Å or for 110 steps, with a saddle kept from moving along its band. Any band still running 120 minutes into the search is stopped, and so is any relaxation at 180 minutes.", "Fixed settings of DFT's correction of a hop: it takes up to 10 quasi-Newton steps, which start from the potential's force constants and move no atom over 0.2 Å. They end once the next is predicted to change the energy by under 0.02 eV, or 0.06 after the last that is allowed, and that change is added. A saddle whose first forces reach 0.15 eV/Å (rms) is also tested by a step off it, if any step is left.", "The remaining notes are on the crystal's structure and ground state.", "r²SCAN can choose the wrong magnetic order, or give one to a crystal that really has none."], "caution": "Some of these results are doubtful; see the notes after them.", "values": {"barrier_eV": 0.86, "path_crosses_the_crystal": "along a", "hops_calculated_in_DFT": [{"between": "two Cu sites", "length_Å": 3.59, "direction": "along a", "saddle_above_the_lowest_form_eV": 0.86}], "neighbours_of_the_moving_ion": {"at_the_limiting_saddle": "3 O at 1.79 to 2.02 Å", "nearest_other_atom_there": "O at 2.34 Å", "nearest_O_there_had_they_not_moved": "1.46 to 2.32 Å", "nearest_O_when_it_is_on_its_lattice_site": "4 at 1.89 to 1.95 Å"}, "by_the_learned_potential_alone": {"barrier_without_size_correction_eV": null, "energies_along_the_limiting_hop_without_size_correction_eV": [0.0, 0.08, 0.47, 0.78, 0.84, 0.84, 0.57, 0.12, 0.0], "limiting_hop_bows_by_Å": 0.6}}, "structure": {"cell": {"a": 3.592, "b": 4.904, "c": 6.68, "alpha": 77.59, "beta": 86.51, "gamma": 73.87}, "sites": [["Cu", "1a", 0, 0, 0], ["V", "2i", 0.2122, 0.5481, 0.681], ["O", "2i", 0.0808, 0.8652, 0.752], ["O", "2i", 0.2856, 0.2826, 0.8877], ["O", "2i", 0.2734, 0.4686, 0.3986]], "relaxed_in": "r²SCAN", "starting_structure": "a calculated one from the Materials Project"}, "ground_state": {"method": "r²SCAN", "program": "dft", "energy_above_hull_meV_per_atom": 0, "magnetic_order": "ferromagnetic", "kind_of_order_is_decided_in_this_method": false}, "notes_on_the_results": {"notes": ["The barrier isn't corrected for the strain between the defect and its periodic copies, which is often worth 0.1 eV. The potential's correction, from a cell of 324 atoms (16.3 Å), wasn't applied, since its energies, on structures that it relaxed and DFT didn't, shift there against each other by up to 0.24 eV, which is more than strain would explain, so the cell's size may matter more than usual. By a sum over point charges, the charge's interaction with its copies makes the barrier too high by about 0.9 eV divided by the static permittivity, which wasn't calculated.", "The supercell's net moment is 5.0 μB with the vacancy at rest, and 5.0 at the saddle, where the moving Cu has 0.6. Each was started from one pattern of spins, and other states of the spins or orbitals, which weren't searched, could shift the barrier.", "On the potential's vacancy and saddle, r²SCAN found forces of 0.78 eV/Å (rms). Relaxing them in r²SCAN moved atoms by up to 0.14 Å. That took 2 steps for the vacancy and 2 steps for the saddle.", "No barrier is given for all three directions, since Cu's sites don't join up in all three directions by hops of up to 6.1 Å, the longest that the search follows.", "The potential's own barrier has no value, since the top of a hop that may decide the barrier changes from 0.84 to 0.60 eV between supercells of 54 and 324 atoms. Taken as they stand, its energies give 0.84 eV in this supercell. PET-OMat learned the oxides and fluorides of V with a Hubbard U. PET-OMat takes no spins as input, and learned mostly from parallel ones.", "The remaining notes are on the crystal's structure and ground state.", "The magnetic order is undecided, since the lowest states are too close to rank with confidence.", "The gap depends on the order: in r²SCAN and on the same k-points, another state, with opposed spins and no net moment, has a gap that is 0.07 eV wider.", "Without a U, the gap in r²SCAN of a compound with moments on an open d shell can be several times too narrow."]}, "run_times": {"this_property": ["The learned potential PET-OMat, relaxations and nudged elastic bands for a vacancy's hops (53 atoms, at least 3 paths, minima and saddles relaxed again with 323 atoms): 2.6 min on 16 vCPUs (Intel Xeon).", "The learned potential PET-OMat, finite-difference Hessian to precondition DFT's steps, 2 runs (53 atoms): 34 to 37 s each on 4 vCPUs (AMD EPYC).", "r²SCAN single point, 7 runs (53 atoms, 1 k-point, spin-polarised, charged cell): 21 to 28 s each on 4 vCPUs (AMD EPYC), summing to 2.7 min.", "Together these used 57 vCPU-minutes."]}}